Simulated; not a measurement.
{"formula": "YbBiGeO5", "space_group": "Pbca", "property": "electric field gradients and quadrupole couplings", "method": {"name": "r²SCAN", "program": "dft", "known_error": "In our tests on 74 crystals, none a known magnet or with a U, 83 quadrupole couplings lay typically 10% from the measured ones, but small ones can be far off, and in four salts with nearly degenerate d orbitals Fe's Mössbauer splittings were mostly 1.6 to 3 times too large."}, "notes": ["The gradients are for atoms at rest. Vzz is the tensor's principal value of largest size. A coupling is the size of eQVzz/h, for the isotope's tabulated quadrupole moment Q (Stone, IAEA, INDC(NDS)-0833, 2021, and for Bi arXiv:2503.19488). A site's number counts its element's sites in the structure's order. The gradients are calculated with harder PAW data than usual, which can change the gradients at elements other than Bi by about a tenth.", "Spin–orbit coupling is left out, which can move the gradients at and beside Yb and Bi. In our tests it moved some heavy elements' by next to nothing, and Bi's in Bi₂Se₃ by over half.", "The gradients are those of the magnetic state, whose order, uneven filling of the orbitals or slight distortion can give a site a gradient or an asymmetry that the structure's symmetry forbids. Where it makes a site's atoms differ, the largest is given. An NQR line leaves out the hyperfine field of that order, which would split it.", "The remaining notes are on the crystal's structure and ground state.", "r²SCAN binds trivalent Yb too weakly, by about 0.6 eV for each Yb atom beyond its usual error, and divalent YbCl₂ by 0.4, in our tests against measurement. It also puts Yb's filled 4f levels too high, which narrows the gap of a compound of divalent Yb or closes it.", "Beside the open 4f shell of trivalent Ce, Eu or Yb, the gap in r²SCAN usually opens at the 4f levels, and was 4 to 8 times too narrow in our tests on five oxides.", "With spin–orbit coupling a gap in r²SCAN is usually too narrow, so it needn't be nearer the real one than the gap without.", "r²SCAN can choose the wrong magnetic order, or give one to a crystal that really has none."], "caution": "Some of these results are doubtful; see the notes after them.", "values": {"sites": {"Yb": {"Vzz_1e21_V_per_m2": null}, "Bi": {"Vzz_1e21_V_per_m2": -51.0, "asymmetry": 0.11, "Vzz_axis": "towards a neighbouring O", "isotope": "209Bi", "quadrupole_coupling_size_MHz": 520, "highest_NQR_line_MHz": 86.7}, "Ge": {"Vzz_1e21_V_per_m2": -3.85, "asymmetry": 0.82, "isotope": "73Ge", "quadrupole_coupling_size_MHz": 18.2, "highest_NQR_line_MHz": 2.87}, "O1": {"Vzz_1e21_V_per_m2": 7.48, "asymmetry": 0.85, "isotope": "17O", "quadrupole_coupling_size_MHz": 4.63, "highest_NQR_line_MHz": 1.26}, "O2": {"Vzz_1e21_V_per_m2": 9.73, "asymmetry": 0.24, "isotope": "17O", "quadrupole_coupling_size_MHz": 6.03, "highest_NQR_line_MHz": 1.79}, "O3": {"Vzz_1e21_V_per_m2": 7.94, "asymmetry": 0.62, "isotope": "17O", "quadrupole_coupling_size_MHz": 4.92, "highest_NQR_line_MHz": 1.39}, "O4": {"Vzz_1e21_V_per_m2": 9.09, "asymmetry": 0.36, "isotope": "17O", "quadrupole_coupling_size_MHz": 5.63, "highest_NQR_line_MHz": 1.65}, "O5": {"Vzz_1e21_V_per_m2": -4.96, "asymmetry": 0.8, "isotope": "17O", "quadrupole_coupling_size_MHz": 3.07, "highest_NQR_line_MHz": 0.838}}}, "structure": {"cell": {"a": 5.304, "b": 15.237, "c": 10.925}, "sites": [["Yb", "8c", 0.0101, 0.0529, 0.1409], ["Bi", "8c", 0.0418, 0.7368, 0.1456], ["Ge", "8c", 0.0049, 0.0956, 0.5978], ["O", "8c", 0.0621, 0.1984, 0.669], ["O", "8c", 0.15, 0.5219, 0.8065], ["O", "8c", 0.1922, 0.6245, 0.0264], ["O", "8c", 0.2008, 0.5605, 0.5415], ["O", "8c", 0.2478, 0.6507, 0.2658]], "relaxed_in": "r²SCAN", "starting_structure": "a measured one from the Crystallography Open Database"}, "ground_state": {"method": "r²SCAN", "program": "dft", "energy_above_hull_meV_per_atom": 0, "magnetic_order": "antiferromagnetic"}, "notes_on_the_results": {"notes": ["In 10²¹ V/m², Vzz comes out as −7.13 (asymmetry 0.56) at Yb. That isn't given as a value, since the f shell may be partly filled, and this calculation can't be relied on for which of its orbitals are filled.", "Among the atoms of Bi, Vzz lies along 4 different directions.", "By Löwdin's projections, Bi's p orbital along the axis of Vzz holds 0.65 electrons, and the two across it 0.50 each on average. These counts move charge from anions to cations, so they compare only between sites with like neighbours, and to about 0.03 electron. In our tests an imbalance of under 0.2 electron followed the gradient poorly.", "Where the asymmetry is near 1, Vzz's sign and axis say little.", "The remaining notes are on the crystal's structure and ground state.", "The ground state's band edges weren't searched for again with spin–orbit coupling, so its gap with that may be too wide."]}, "run_times": {"this_property": ["r²SCAN single point with electric field gradients (64 atoms, 48 k-points, spin-polarised, 800 eV cutoff): 1.7 h on 16 vCPUs (Intel Xeon).", "r²SCAN single point (64 atoms, 48 k-points, spin-polarised): 23 min on 16 vCPUs (Intel Xeon).", "Together these used 34 vCPU-hours."]}}